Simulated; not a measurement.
{"formula": "Cr2Ni9Cu", "space_group": "P4/mmm", "property": "Bader charges", "method": {"name": "r²SCAN, with Bader's analysis of the density", "program": "our DFT code", "known_error": "In our tests on over 100 crystals, our DFT code's and VASP's mean charges of an element differed by 0.01 e in the median, and by about 0.3 e at most, in perchlorates, where our DFT code's match a calculation with all the electrons."}, "notes": ["Sites are numbered by element in the order of the structure's list, and are given only where an element's atoms differ by 0.05 e or more.", "A Bader charge is not an oxidation state: in a salt it's usually smaller, and in an alloy it also counts how the atoms share the space.", "Our own script averages the atoms' charges, and gives any maximum of the density on a bond between two like atoms of a non-metal or metalloid to those atoms.", "Electrons between the atoms, as in an electride, count as an atom's unless the density has a maximum there.", "The remaining notes are on the crystal's structure and ground state.", "r²SCAN puts the magnetic metals Cr, Fe and Co too low in energy beside many of their compounds, so one that has been made can seem unstable, most of all where that element is among its competing phases.", "r²SCAN can give a metal moments that are too large, or that the real one lacks, and can choose the wrong order."], "caution": "The crystal's structure or ground state is in some doubt; see the notes after the results.", "structure": {"cell": {"a": 3.522, "c": 10.567}, "sites": [["Cr", "2g", 0, 0, 0.3313], ["Ni", "1c", 0.5, 0.5, 0], ["Ni", "2e", 0, 0.5, 0.5], ["Ni", "2h", 0.5, 0.5, 0.3322], ["Ni", "4i", 0, 0.5, 0.1649], ["Cu", "1a", 0, 0, 0]], "relaxed_in": "r²SCAN", "starting_structure": "a calculated one from the Alexandria database"}, "values": {"mean_charges_e": {"Cr": 0.85, "Ni": -0.19, "Cu": 0.03}, "charges_of_unlike_sites_e": {"Ni1": -0.01, "Ni2": -0.28, "Ni3": -0.28, "Ni4": -0.15}, "mean_basin_volumes_Å3": {"Cr": 9.7, "Ni": 11.2, "Cu": 10.6}}, "ground_state": {"method": "r²SCAN", "program": "our DFT code", "energy_above_hull_meV_per_atom": 34, "magnetic_order": "ferrimagnetic"}, "notes_on_the_results": {"notes": ["The remaining notes are on the crystal's structure and ground state.", "In its magnetic order, a distortion shifts atoms by up to 0.02 Å, which is averaged out in the structure that is given."]}, "run_times": {"this_property": ["Our DFT code, r²SCAN single point with Bader charges (24 atoms, 400 k-points, spin-polarised): 2.1 min on 16 vCPUs (AMD EPYC)."]}}